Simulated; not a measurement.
{"formula": "Ba5InI4", "space_group": "I4/m", "property": "Bader charges", "method": {"name": "r²SCAN+rVV10, with Bader's analysis of the density", "program": "our DFT code", "known_error": "In our tests on over 100 crystals, our DFT code's and VASP's mean charges of an element differed by 0.01 e in the median, and by about 0.3 e at most, in perchlorates, where our DFT code's match a calculation with all the electrons."}, "notes": ["A Bader charge is not an oxidation state: in a salt it's usually smaller, and in an alloy it also counts how the atoms share the space.", "Our own script averages the atoms' charges, and gives any maximum of the density on a bond between two like atoms of a non-metal or metalloid to those atoms.", "Electrons between the atoms, as in an electride, count as an atom's unless the density has a maximum there.", "The values leave out spin–orbit coupling."], "structure": {"cell": {"a": 11.176, "c": 7.011}, "sites": [["Ba", "2a", 0, 0, 0], ["Ba", "8h", 0.2144, 0.4001, 0], ["In", "2b", 0, 0, 0.5], ["I", "8h", 0.0937, 0.6921, 0]], "relaxed_in": "r²SCAN+rVV10", "starting_structure": "a calculated one from the Alexandria database"}, "values": {"mean_charges_e": {"Ba": 1.21, "In": -2.18, "I": -0.97}, "mean_basin_volumes_Å3": {"Ba": 32.5, "In": 65.0, "I": 52.6}}, "ground_state": {"method": "r²SCAN+rVV10", "program": "our DFT code", "energy_above_hull_meV_per_atom": 0, "magnetic_order": "none"}, "run_times": {"this_property": ["Our DFT code, r²SCAN+rVV10 single point with Bader charges (10 atoms, 256 k-points): 18 s on 16 vCPUs (Intel Xeon)."]}}